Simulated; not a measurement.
{"formula": "K6IBr3Cl2", "space_group": "C2/m", "property": "electric field gradients and quadrupole couplings", "method": {"name": "r²SCAN+rVV10", "program": "dft", "known_error": "In our tests on 74 crystals, 83 quadrupole couplings of various elements lay typically 10% from the measured ones, and within 25% four times in five, though small ones can be far off."}, "notes": ["The gradients are for atoms at rest. Vzz is the tensor's principal value of largest size. A coupling is the size of eQVzz/h, for the isotope's tabulated quadrupole moment Q (Stone, IAEA, INDC(NDS)-0833, 2021). A site's number counts its element's sites in the structure's order.", "Spin–orbit coupling is left out, which can move the gradients at and beside I. In our tests it moved some heavy elements' by next to nothing, and Bi's in Bi₂Se₃ by over half.", "The remaining notes are on the crystal's structure and ground state.", "The gap of a halide in r²SCAN+rVV10 is typically 25 to 35% too narrow, by our tests.", "With spin–orbit coupling a gap in r²SCAN+rVV10 is usually too narrow, so it needn't be nearer the real one than the gap without."], "caution": "Some of these results are doubtful; see the notes after them.", "values": {"sites": {"K1": {"Vzz_1e21_V_per_m2": -0.55, "asymmetry": 0.34, "isotope": "39K", "quadrupole_coupling_size_MHz": 0.798, "highest_NQR_line_MHz": 0.407}, "K2": {"Vzz_1e21_V_per_m2": -0.56, "asymmetry": 0.22, "isotope": "39K", "quadrupole_coupling_size_MHz": 0.812, "highest_NQR_line_MHz": 0.409}, "I": {"Vzz_1e21_V_per_m2": -2.69, "asymmetry": 0.03, "isotope": "127I", "quadrupole_coupling_size_MHz": 44.8, "highest_NQR_line_MHz": 13.4}, "Br1": {"Vzz_1e21_V_per_m2": -2.14, "asymmetry": 0.86, "isotope": "79Br", "quadrupole_coupling_size_MHz": 16.0, "highest_NQR_line_MHz": 8.9}, "Br2": {"Vzz_1e21_V_per_m2": -1.05, "asymmetry": 0.81, "isotope": "79Br", "quadrupole_coupling_size_MHz": 7.82, "highest_NQR_line_MHz": 4.32}, "Cl": {"Vzz_1e21_V_per_m2": 0.194, "asymmetry": 0.18, "Vzz_axis": "at 61° to its shortest bond (to K)", "isotope": "35Cl", "quadrupole_coupling_size_MHz": 0.383, "highest_NQR_line_MHz": 0.193}}}, "structure": {"cell": {"a": 7.997, "b": 13.841, "c": 7.993, "beta": 109.59}, "sites": [["K", "4i", 0.2708, 0, 0.7542], ["K", "8j", 0.2406, 0.3233, 0.7523], ["I", "2a", 0, 0, 0], ["Br", "2d", 0, 0.5, 0.5], ["Br", "4h", 0, 0.161, 0.5], ["Cl", "4g", 0, 0.3327, 0]], "relaxed_in": "r²SCAN+rVV10", "starting_structure": "a calculated one from the Alexandria database"}, "ground_state": {"method": "r²SCAN+rVV10", "program": "dft", "energy_above_hull_meV_per_atom": 14, "magnetic_order": "none"}, "notes_on_the_results": {"notes": ["By Löwdin's projections, Cl's p orbital along the axis of Vzz holds 1.94 electrons, and the two across it 1.94 each on average. These counts move charge from anions to cations, so they compare only between sites with like neighbours, and to about 0.03 electron. In our tests an imbalance of under 0.2 electron followed the gradient poorly.", "Where the asymmetry is near 1, Vzz's sign and axis say little."]}, "run_times": {"this_property": ["r²SCAN+rVV10 single point with electric field gradients (12 atoms, 96 k-points): 13 s on 16 vCPUs (Intel Xeon).", "r²SCAN+rVV10 single point (12 atoms, 96 k-points): 9 s on 16 vCPUs (AMD EPYC).", "Together these used 5.9 vCPU-minutes."]}}